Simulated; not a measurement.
{"formula": "RuIn3", "space_group": "P4_2/mnm", "property": "surface energy and band edges", "of": {"face": "(0 0 1)", "terminations": ["In, with In at 0.20 Å beneath it as cut", "RuIn, with In at 1.73 Å beneath it as cut"]}, "method": {"name": "r²SCAN on a slab, with HSE06 for the band edges that are marked so", "program": "dft", "known_error": "In our tests on ten faces, ionisation energies were on average 0.4 eV off in HSE06 and 0.8 in r²SCAN, and up to 1.1 and 1.7 too low (MgO), and seven faces' affinities 0.3 and 0.4 eV off on average, and up to 0.9 and 1.2; the surface energy is untested."}, "notes": ["The band edges given are the crystal's own.", "The surface stress is rough: in our test on one face of a metal, it went from 0.8 to 1.9 N/m with the mesh and the thickness.", "The cut breaks 20.3 In–In (3.17 to 3.45 Å) and 12.2 Ru–In (2.69 to 2.78 Å) bonds per nm², for the two new faces together.", "The slab's two sides differ, so its energy and stress are their means, and any pair of numbers is in the order of the terminations.", "The slab is bare and stoichiometric. A learned potential (PET-OMat) chose its cut and starting positions, from which r²SCAN relaxed it, with its middle held. A reconstruction may have been missed.", "The remaining notes are on the crystal's structure and ground state.", "In an intermetallic compound, boride, carbide or silicide of a transition metal, the gap in r²SCAN can be too wide as well as too narrow."], "caution": "Some of these results are doubtful; see the notes after them.", "structure": {"cell": {"a": 7.022, "c": 7.297}, "sites": [["Ru", "4f", 0.156, 0.156, 0], ["In", "4c", 0, 0.5, 0], ["In", "8j", 0.3448, 0.3448, 0.2636]], "relaxed_in": "r²SCAN", "starting_structure": "a calculated one from the Materials Project", "slab": {"atoms": 48, "thickness_A": 21.9, "surface_cell": {"a": 7.02, "b": 7.02, "gamma": 90.0}}}, "values": {"mean_surface_energy_J_per_m2": 1.29, "ionisation_energy_eV": [3.89, 4.46], "electron_affinity_eV": [3.5, 4.07], "ionisation_energy_hse06_eV": [3.91, 4.44], "electron_affinity_hse06_eV": [3.35, 3.88], "work_function_eV": [3.66, 4.23], "mean_tensile_surface_stress_averaged_over_directions_N_per_m": 0.9, "outer_atoms_move_out_from_slab_middle_A": [{"In": -0.23}, {"Ru": -0.14, "In": 0.19}]}, "ground_state": {"method": "r²SCAN", "program": "dft", "energy_above_hull_meV_per_atom": 0, "magnetic_order": "none"}, "notes_on_the_results": {"notes": ["The slab has no gap, because its faces have states of their own or charge passes between them. Moments or a larger reconstruction could open a gap and lower the energy.", "The band edges in HSE06 rest on its gap for the crystal, of 0.56 eV. In our tests on eight semiconductors of Ru or Ir, HSE06's gaps were 0.3 eV wider than measured on average, and r²SCAN's were the nearer in six.", "HSE06 was run on a mesh that is coarse for a slab with no gap, so its band edges are less sure.", "Another cut of this face gives 1.32 J/m², as the mean of its two sides."]}, "run_times": {"this_property": ["The learned potential PET-OMat, first guess at the structure, which DFT may not use (16 atoms): 7 s on 4 vCPUs (AMD EPYC).", "The learned potential PET-OMat, screening and relaxations of candidate slabs, 3 runs (at most 128 atoms): from 51 s (1 face) to 8.0 min (13 faces) on 16 vCPUs, summing to 10 min.", "r²SCAN single point, 25 runs: from 11 s (16 atoms, 576 k-points) to 27 min (80 atoms, 36 k-points, cell with vacuum) on 16 vCPUs, summing to 2.1 h.", "r²SCAN single point, 7 runs: from 10 s (16 atoms, 80 k-points) to 2.1 min (32 atoms, 9 k-points, cell with vacuum) on 4 vCPUs (AMD EPYC), summing to 6.1 min.", "r²SCAN single point, 4 runs (cell with vacuum): from 10 min (96 atoms, 36 k-points) to 40 min (160 atoms, 24 k-points) on 32 vCPUs, summing to 79 min.", "r²SCAN relaxation in a fixed cell, 16 runs (cell with vacuum): from 2.9 min (32 atoms, 30 k-points, 4 steps) to 2.2 h (96 atoms, 16 k-points, 3 steps) on 16 vCPUs, summing to 6.6 h.", "r²SCAN relaxation in a fixed cell, 2 runs (160 atoms, cell with vacuum): 58 min (12 k-points, 4 steps) and 62 min (6 k-points, 6 steps) on 32 vCPUs (AMD EPYC).", "HSE06 single point with band energies (16 atoms, 54 k-points, bands at 7 k-points): 5.6 min on 16 vCPUs (AMD EPYC).", "r²SCAN single point with band energies (16 atoms, 54 k-points, bands at 1 k-point): 29 s on 4 vCPUs (AMD EPYC).", "r²SCAN single point with band energies (160 atoms, 24 k-points, bands at 12 k-points, cell with vacuum): 64 min on 32 vCPUs (Intel Xeon).", "HSE06 single point, 3 runs (9 k-points, cell with vacuum): from 6.2 min (32 atoms) to 1.8 h (48 atoms) on 16 vCPUs, summing to 2.1 h.", "HSE06 single point, 2 runs (64 atoms, cell with vacuum): 1.9 h (9 k-points) and 1.9 h (6 k-points) on 32 vCPUs (AMD EPYC).", "Together these used 440 vCPU-hours.", "These runs were for 6 cuts of its faces together."]}}